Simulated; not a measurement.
{"formula": "Ba2Zn4InGe3", "space_group": "P-4m2", "property": "Bader charges", "method": {"name": "r²SCAN, with Bader's analysis of the density", "program": "our DFT code", "known_error": "In our tests on over 100 crystals, our DFT code's and VASP's mean charges of an element differed by 0.01 e in the median, and by about 0.3 e at most, in perchlorates, where our DFT code's match a calculation with all the electrons."}, "notes": ["Sites are numbered by element in the order of the structure's list, and are given only where an element's atoms differ by 0.05 e or more.", "A Bader charge is not an oxidation state: in a salt it's usually smaller, and in an alloy it also counts how the atoms share the space.", "Our own script averages the atoms' charges, and gives any maximum of the density on a bond between two like atoms of a non-metal or metalloid to those atoms.", "Electrons between the atoms, as in an electride, count as an atom's unless the density has a maximum there."], "structure": {"cell": {"a": 4.519, "c": 10.968}, "sites": [["Ba", "2g", 0, 0.5, 0.2377], ["Zn", "1a", 0, 0, 0], ["Zn", "1b", 0.5, 0.5, 0], ["Zn", "2g", 0, 0.5, 0.6409], ["In", "1c", 0.5, 0.5, 0.5], ["Ge", "1d", 0, 0, 0.5], ["Ge", "2g", 0, 0.5, 0.8746]], "relaxed_in": "r²SCAN", "starting_structure": "a calculated one from the Alexandria database"}, "values": {"mean_charges_e": {"Ba": 1.23, "Zn": 0.02, "In": -0.12, "Ge": -0.8}, "charges_of_unlike_sites_e": {"Zn1": 0.14, "Zn2": 0.14, "Zn3": -0.1, "Ge1": -0.62, "Ge2": -0.9}, "mean_basin_volumes_Å3": {"Ba": 25.9, "Zn": 17.7, "In": 25.0, "Ge": 25.5}}, "ground_state": {"method": "r²SCAN", "program": "our DFT code", "energy_above_hull_meV_per_atom": 11, "magnetic_order": "none"}, "run_times": {"this_property": ["Our DFT code, r²SCAN single point with Bader charges (10 atoms, 384 k-points): 45 s on 4 vCPUs (AMD EPYC)."]}}